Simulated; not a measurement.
{"material": "amorphous Ga₃₁Zn₃₀Sn₂₄In₁₅ oxide", "family": "amorphous oxide semiconductors", "design": {"base": "Zn", "second": "Ga", "second_percent": 31, "third": "In", "third_percent": 15, "fourth": "Sn", "fourth_percent": 24}, "nominal_atomic_percent": {"Ga": 12.55, "In": 6.07, "O": 59.51, "Sn": 9.72, "Zn": 12.15}, "method": "One cell of this glass, which learned potentials quenched from the melt and DFT then relaxed. One cell's values scatter about the glass's. Springs kept the hot anions from pairing. So fast a quench leaves more disorder than a real glass has, and the composition may really crystallise or unmix. VASP then calculated the cells in r²SCAN+rVV10 at one k-point, without spin. A cell counts as relaxed if no force is over 0.15 eV/Å. A learned potential proposes how the ions follow a strain or a field, and directions in which it slides are pinned. That can leave one cell's modulus a fifth too high. The moduli are Voigt's averages, an upper bound. Neighbours are counted within 1.32 times the cation's usual distance to its three nearest anions, and their means are over the cations. The mean bond length averages each kind of bond's median. The formation energy is from the elements' crystals and molecules, whose runs had their own cutoff and k-meshes, with no correction. The electrons' responses are plain r²SCAN's. ε∞ is from our DFT code, by perturbation theory on a 3×3×3 mesh, with the cells as VASP had relaxed them. The ions' part of κ is VASP's, with Born charges from a finite field at one k-point. The spectrum is VASP's, of independent electrons on a 3×3×3 mesh, with the empty bands raised by HSE06's shift. Tauc's line is fitted where α is 30,000 to 200,000 per cm, and no gap is given where it ends well below the cells' lowest transitions. The index is at 633 nm, from our DFT code's ε∞, with that spectrum's dispersion.", "check_against_measurements": {"summary": "Against measurements on dense films and bulk glasses of oxides and oxynitrides, this method's mean error, and its root-mean-square error in a change, were: density 1% low and 5% (45 cases); Young's modulus 18% low and 21% (29 cases); index 1% high and 3% (34 cases); dielectric constant κ 3% low and 37% (76 cases); Tauc gap 13% low and 23% (31 cases, and 1 with no value). Over amorphous materials of all sorts, they were 1% high and 2% for 50 bond lengths, and 1% high and 13% for 53 coordination numbers. No formation energy or thermal conductivity was compared. Those cases had ε∞ from VASP's finite field at one k-point, so the index and κ with our DFT code's ε∞ haven't been compared with measurements.", "properties": {"density": {"bar": "met", "least_change_taken_as_resolved": "12%"}, "Young's modulus": {"bar": "missed, with an error in a change of 21% (23% among films), against a bar of 11% and 64% for predicting no change", "least_change_taken_as_resolved": "26%"}, "refractive index": {"bar": "missed, with an error in a change of 4.1% among films, against a bar of 3.5% and 19% for predicting no change", "least_change_taken_as_resolved": "7%"}, "dielectric constant κ": {"bar": "missed, with an error in a change of 37% (45% among films), against a bar of 15% and 90% for predicting no change", "least_change_taken_as_resolved": "57%"}, "mean bond length": {"bar": "missed, with an error in a change of 2.7% among films, against a bar of 2% and 22% for predicting no change", "least_change_taken_as_resolved": "4%"}, "mean coordination number": {"bar": "missed, with an error in a change of 13% (15% among films), against a bar of 10% and 69% for predicting no change", "least_change_taken_as_resolved": "17%"}}}, "atoms_in_the_cell": {"Ga": 14, "In": 6, "O": 60, "Sn": 9, "Zn": 12}, "density_g_per_cm3": 5.932, "youngs_modulus_gpa": 107.115, "mean_coordination": 5.0, "mean_bond_length_angstrom": 2.01, "formation_energy_ev_per_atom": -1.793, "static_dielectric_constant": 13.389, "refractive_index": 2.044, "bulk_modulus_gpa": 111.273, "shear_modulus_gpa": 39.981, "electronic_dielectric_constant": 4.003, "hse06_gap_between_levels_at_gamma_ev": 2.798, "failures": [], "structure_from_the_learned_potential": {"cubic_cell_side_angstrom": 10.801, "positions_angstrom": {"Ga": [[6.973, 8.141, 3.107], [4.014, 0.504, 3.69], [9.896, 6.663, 6.591], [8.849, 10.319, 4.762], [1.364, 3.867, 6.163], [0.694, 1.961, 8.153], [2.348, 4.553, 8.856], [6.02, 9.254, 5.825], [4.296, 6.726, 9.896], [9.361, 3.897, 2.124], [7.263, 5.477, 5.021], [5.33, 3.679, 10.006], [3.709, 4.53, 1.676], [10.4, 7.899, 9.314]], "In": [[1.179, 6.171, 3.968], [6.572, 2.539, 4.907], [10.018, 4.849, 10.032], [7.382, 5.632, 8.312], [4.571, 3.887, 6.998], [9.489, 6.969, 1.889]], "O": [[5.704, 6.712, 8.723], [2.777, 1.562, 4.485], [8.432, 5.353, 0.974], [9.012, 0.609, 0.526], [5.524, 1.45, 3.423], [2.499, 6.033, 9.915], [10.771, 5.075, 6.504], [5.203, 8.351, 2.756], [0.775, 8.056, 2.219], [8.29, 3.874, 5.243], [6.159, 3.978, 8.353], [0.908, 0.497, 1.269], [10.356, 5.377, 2.816], [6.322, 0.032, 1.367], [7.346, 9.249, 4.504], [2.306, 2.466, 7.119], [1.939, 4.319, 4.51], [2.602, 3.058, 1.576], [9.865, 3.132, 0.433], [5.731, 4.534, 5.342], [3.743, 3.444, 9.07], [10.551, 2.659, 3.164], [6.077, 8.857, 10.461], [7.02, 3.145, 0.066], [4.894, 5.258, 0.236], [5.025, 2.017, 6.269], [5.358, 3.993, 2.384], [1.167, 8.87, 10.085], [3.682, 8.167, 8.475], [8.135, 8.513, 1.672], [2.372, 7.535, 5.224], [8.148, 1.143, 5.232], [7.896, 2.77, 2.668], [10.483, 7.464, 4.952], [0.742, 3.735, 8.989], [2.541, 5.935, 2.15], [6.908, 9.559, 7.363], [3.271, 10.152, 2.459], [7.201, 0.602, 9.437], [9.264, 6.437, 8.778], [2.865, 5.168, 7.119], [10.749, 2.48, 6.409], [4.769, 2.088, 0.187], [0.288, 7.79, 7.577], [4.196, 0.112, 8.071], [8.039, 6.396, 6.43], [9.845, 1.127, 8.729], [9.888, 10.383, 3.241], [9.223, 9.316, 9.623], [8.718, 3.788, 8.703], [3.704, 10.574, 10.592], [1.887, 10.236, 7.106], [4.458, 10.224, 5.194], [9.781, 9.893, 6.285], [7.366, 6.348, 3.37], [1.595, 10.031, 4.541], [5.141, 7.64, 5.721], [3.682, 7.878, 0.462], [1.6, 0.879, 9.45], [10.742, 6.694, 0.063]], "Sn": [[1.061, 9.989, 2.712], [4.719, 9.478, 1.126], [6.196, 2.156, 1.69], [2.651, 9.871, 8.981], [7.72, 9.909, 0.136], [8.517, 2.143, 9.934], [1.823, 7.183, 0.68], [3.346, 0.864, 6.379], [0.783, 8.936, 5.948]], "Zn": [[5.242, 0.82, 9.505], [5.707, 8.673, 8.518], [9.342, 3.778, 6.905], [3.565, 7.046, 6.786], [10.787, 10.773, 10.32], [9.873, 1.214, 2.105], [3.91, 8.297, 4.277], [6.67, 5.207, 1.693], [9.602, 2.337, 4.787], [1.734, 2.821, 3.289], [2.658, 1.565, 0.305], [8.646, 10.401, 7.853]]}}, "structure_relaxed_by_dft": {"cubic_cell_side_angstrom": 10.782, "positions_angstrom": {"Ga": [[6.96, 8.123, 3.087], [4.018, 0.498, 3.68], [9.87, 6.663, 6.586], [8.838, 10.289, 4.763], [1.377, 3.871, 6.152], [0.691, 1.953, 8.127], [2.334, 4.546, 8.849], [6.01, 9.227, 5.813], [4.29, 6.726, 9.878], [9.365, 3.89, 2.12], [7.224, 5.469, 5.0], [5.319, 3.671, 10.005], [3.71, 4.529, 1.701], [10.388, 7.893, 9.295]], "In": [[1.169, 6.163, 3.977], [6.568, 2.517, 4.929], [9.999, 4.846, 10.012], [7.363, 5.618, 8.287], [4.546, 3.851, 6.994], [9.473, 6.963, 1.887]], "O": [[5.702, 6.706, 8.706], [2.789, 1.571, 4.477], [8.433, 5.348, 0.952], [8.992, 0.608, 0.52], [5.545, 1.428, 3.435], [2.496, 6.018, 9.916], [10.752, 5.075, 6.459], [5.186, 8.329, 2.744], [0.774, 8.054, 2.22], [8.273, 3.867, 5.218], [6.136, 3.97, 8.343], [0.909, 0.513, 1.271], [10.335, 5.375, 2.825], [6.313, 0.026, 1.368], [7.335, 9.225, 4.491], [2.324, 2.46, 7.096], [1.961, 4.322, 4.496], [2.588, 3.067, 1.562], [9.867, 3.121, 0.422], [5.701, 4.506, 5.343], [3.724, 3.426, 9.073], [10.55, 2.656, 3.158], [6.055, 8.845, 10.434], [7.016, 3.148, 0.079], [4.907, 5.263, 0.254], [5.033, 1.98, 6.284], [5.369, 3.97, 2.396], [1.168, 8.858, 10.08], [3.663, 8.146, 8.46], [8.122, 8.502, 1.65], [2.362, 7.534, 5.21], [8.141, 1.132, 5.264], [7.93, 2.704, 2.649], [10.454, 7.469, 4.934], [0.719, 3.735, 8.946], [2.531, 5.936, 2.162], [6.895, 9.564, 7.351], [3.258, 10.125, 2.46], [7.182, 0.611, 9.415], [9.251, 6.434, 8.736], [2.857, 5.162, 7.111], [10.739, 2.476, 6.387], [4.765, 2.081, 0.206], [0.322, 7.772, 7.567], [4.193, 0.096, 8.06], [8.008, 6.39, 6.411], [9.816, 1.131, 8.699], [9.867, 10.368, 3.232], [9.207, 9.303, 9.612], [8.693, 3.783, 8.682], [3.685, 10.562, 10.584], [1.88, 10.225, 7.099], [4.443, 10.185, 5.185], [9.768, 9.862, 6.292], [7.354, 6.327, 3.337], [1.576, 10.058, 4.549], [5.147, 7.597, 5.703], [3.67, 7.872, 0.463], [1.59, 0.88, 9.434], [10.725, 6.679, 0.065]], "Sn": [[1.06, 9.988, 2.712], [4.706, 9.465, 1.124], [6.2, 2.142, 1.698], [2.641, 9.854, 8.974], [7.704, 9.891, 0.124], [8.503, 2.143, 9.916], [1.818, 7.177, 0.686], [3.34, 0.842, 6.366], [0.789, 8.922, 5.939]], "Zn": [[5.227, 0.823, 9.489], [5.681, 8.672, 8.489], [9.326, 3.776, 6.884], [3.563, 7.022, 6.769], [10.762, 10.761, 10.312], [9.808, 1.221, 2.114], [3.903, 8.269, 4.264], [6.651, 5.204, 1.642], [9.592, 2.323, 4.772], [1.735, 2.815, 3.284], [2.639, 1.566, 0.309], [8.62, 10.425, 7.827]]}}, "run_times": ["r²SCAN response to a field in our DFT code, 4 runs (96 to 101 atoms): 25 to 37 s each on one H100."]}